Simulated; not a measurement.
{"material": "amorphous Ga₀.₉Be₀.₁O₁.₄₅ on GaN", "family": "amorphous insulators on GaN and silicon carbide", "design": {"channel": "GaN", "host": "Ga", "guest": "Be", "share": 0.1, "nitrogen": 0}, "what": "one cell of amorphous Ga₀.₉Be₀.₁O₁.₄₅", "formula": "Be5Ga46O74", "method": "Quenched from the melt with the learned potential PET-MAD, which also gave the vibrations, and relaxed with its cell in r²SCAN (our DFT code). The gap with vibrations is from one snapshot, so its difference from the gap at rest is noisy. A gap is at Γ. It passes over one filled level for every 20 anions, and up to as many empty ones that are spread over fewer than ten atoms. The optical permittivity is from r²SCAN in VASP.", "check_against_measurements": {"summary": "Barriers for holes were compared with 18 photoemission values from three groups, mostly of simple oxides on GaN. A change of insulator within one group's values was 0.63 eV off, against 1.03 eV for predicting no change, but among the metal oxides alone it was hardly better than predicting no change. Barriers for electrons failed the same check (1.6 eV off, no better than no change), and oxynitrides, the interface's own dipole and the other properties are unchecked.", "properties": {"barrier for holes": {"bar": "missed, with an error in a change of 0.63 eV, where 0.5 was allowed and predicting no change gives 1.03", "least_change_taken_as_resolved": "0.65 eV"}}, "failed": {"barrier for electrons": "an error in a change of 1.63 eV, against a bar of 0.50 and 1.60 for predicting no change"}}, "known_limit": "Against 12 measured cases on GaN and SiC, ten of this method's conduction edges were within about 0.8 eV, as often high as low. MgO's was about 3 eV too low, and that of an oxide of Al and Ti 1.5 eV too high. So a change in the barrier for electrons between insulators was no better than predicting none.", "caveats": ["By our own rule, a cell is partly crystallised if its cations' strongest Bragg peak is over half a perfect crystal's. Glassy ones have 0.15 to 0.4 of it, and some lie between.", "The hybrid's gaps of these glasses can miss those of real films by about 2 eV either way. Silica's is 9.9 eV against a measured 8.9 (Afanas'ev and Stesmans, 2000), and MgO's barriers on GaN are 2.3 eV for holes and 0.1 for electrons, against a measured 1.2 and 2.8 (Supardan and colleagues, 2019)."], "quench_ps": 14.7, "partly_crystallised": false, "density_g_cm3": 4.777, "optical_permittivity_zz": 3.299, "gap_ev": {"r2scan": 2.682, "hse06": 3.821, "dielectric_dependent_pbe0": 5.089, "dielectric_dependent_pbe0_with_vibrations": 4.953}, "cations": {"Be": {"anions_around": 3.6, "median_bond_angstrom": 1.612}, "Ga": {"anions_around": 4.348, "median_bond_angstrom": 1.877}}, "largest_force_left_ev_angstrom": 0.049, "structure_from_learned_potential": {"lattice_angstrom": [[11.582, 0.0, 0.0], [0.0, 11.582, 0.0], [0.0, 0.0, 11.582]], "sites_fractional": [["O", 0.0604, 0.5156, 0.9175], ["O", 0.2429, 0.0906, 0.2214], ["O", 0.4922, 0.741, 0.6309], ["O", 0.5481, 0.254, 0.5622], ["Ga", 0.5927, 0.6309, 0.7179], ["Ga", 0.981, 0.9224, 0.4807], ["Ga", 0.1682, 0.5595, 0.6019], ["Ga", 0.3794, 0.5456, 0.9193], ["O", 0.6954, 0.7701, 0.6954], ["O", 0.9396, 0.8559, 0.6891], ["Ga", 0.2226, 0.4616, 0.2465], ["Ga", 0.733, 0.426, 0.1301], ["Ga", 0.417, 0.645, 0.1862], ["O", 0.6432, 0.5193, 0.2255], ["O", 0.754, 0.3974, 0.4994], ["O", 0.1207, 0.2834, 0.7987], ["O", 0.0206, 0.0721, 0.9361], ["Ga", 0.9993, 0.3935, 0.8212], ["Ga", 0.2834, 0.0254, 0.072], ["Ga", 0.0422, 0.3552, 0.5076], ["O", 0.3846, 0.5008, 0.2436], ["Ga", 0.7225, 0.0024, 0.4044], ["Ga", 0.5348, 0.2194, 0.0583], ["Ga", 0.1775, 0.9834, 0.3158], ["O", 0.3792, 0.2868, 0.7044], ["Ga", 0.3471, 0.7756, 0.5776], ["Ga", 0.9432, 0.1844, 0.0231], ["Ga", 0.1371, 0.6896, 0.4013], ["O", 0.4567, 0.5589, 0.7798], ["O", 0.0424, 0.6966, 0.0753], ["O", 0.4431, 0.141, 0.3806], ["O", 0.274, 0.6706, 0.9045], ["O", 0.248, 0.1678, 0.9961], ["Ga", 0.112, 0.9178, 0.722], ["O", 0.8954, 0.6868, 0.832], ["Ga", 0.2236, 0.2931, 0.6802], ["O", 0.6923, 0.1571, 0.4252], ["O", 0.269, 0.8654, 0.6833], ["Ga", 0.7712, 0.2896, 0.3875], ["Ga", 0.5767, 0.9701, 0.926], ["O", 0.4074, 0.9523, 0.134], ["O", 0.6812, 0.7122, 0.4146], ["O", 0.0996, 0.6502, 0.7142], ["Ga", 0.5833, 0.8754, 0.6565], ["Ga", 0.3522, 0.9882, 0.7621], ["Ga", 0.1083, 0.6664, 0.8857], ["Ga", 0.8186, 0.4669, 0.6347], ["O", 0.5761, 0.3379, 0.3623], ["Ga", 0.5375, 0.9968, 0.1943], ["O", 0.8434, 0.4415, 0.8046], ["O", 0.66, 0.5022, 0.6568], ["O", 0.855, 0.6579, 0.2818], ["O", 0.1974, 0.4208, 0.0907], ["O", 0.8184, 0.0537, 0.2697], ["O", 0.9142, 0.9171, 0.0901], ["O", 0.4, 0.8645, 0.4506], ["O", 0.1592, 0.9166, 0.0973], ["O", 0.5165, 0.9562, 0.7744], ["Ga", 0.8129, 0.5643, 0.8956], ["O", 0.145, 0.2348, 0.5554], ["Ga", 0.5168, 0.4072, 0.232], ["Ga", 0.3221, 0.2099, 0.2917], ["Ga", 0.8406, 0.718, 0.4412], ["O", 0.6182, 0.9267, 0.3063], ["O", 0.8293, 0.8915, 0.4576], ["O", 0.5918, 0.1497, 0.1926], ["O", 0.0011, 0.3226, 0.9767], ["Be", 0.9481, 0.0696, 0.2596], ["O", 0.8623, 0.6178, 0.5741], ["O", 0.1631, 0.6107, 0.2662], ["O", 0.6577, 0.9756, 0.0803], ["O", 0.9929, 0.1726, 0.1784], ["O", 0.1726, 0.8246, 0.3125], ["O", 0.0079, 0.4534, 0.1726], ["Ga", 0.5968, 0.6905, 0.9954], ["O", 0.8273, 0.5302, 0.0527], ["O", 0.6653, 0.621, 0.8736], ["O", 0.3682, 0.3918, 0.9204], ["Ga", 0.7739, 0.8697, 0.055], ["Ga", 0.3512, 0.8016, 0.9738], ["O", 0.7889, 0.1833, 0.021], ["O", 0.8027, 0.3226, 0.2302], ["Be", 0.4558, 0.2028, 0.6368], ["O", 0.9461, 0.291, 0.398], ["O", 0.2179, 0.3249, 0.3243], ["O", 0.2479, 0.6706, 0.5163], ["O", 0.0878, 0.8347, 0.8679], ["Ga", 0.9412, 0.6006, 0.1579], ["Ga", 0.5917, 0.4097, 0.5256], ["Be", 0.1496, 0.0984, 0.5378], ["O", 0.1982, 0.0586, 0.7591], ["Ga", 0.5526, 0.8168, 0.4057], ["Be", 0.5587, 0.2132, 0.4293], ["Ga", 0.3953, 0.0243, 0.4808], ["Ga", 0.7401, 0.1118, 0.1478], ["O", 0.7079, 0.7325, 0.1032], ["O", 0.3107, 0.7379, 0.1174], ["O", 0.0085, 0.7574, 0.4749], ["Ga", 0.2983, 0.3158, 0.0341], ["Ga", 0.9588, 0.6976, 0.6672], ["O", 0.7389, 0.9008, 0.8983], ["O", 0.5164, 0.1177, 0.9452], ["Ga", 0.406, 0.4469, 0.679], ["O", 0.5112, 0.817, 0.9565], ["O", 0.2376, 0.0455, 0.4517], ["O", 0.4009, 0.0791, 0.6292], ["Ga", 0.8132, 0.8211, 0.7877], ["O", 0.0958, 0.5037, 0.474], ["Be", 0.0698, 0.4301, 0.037], ["Ga", 0.0377, 0.919, 0.9954], ["O", 0.3149, 0.9463, 0.9202], ["O", 0.4016, 0.2741, 0.156], ["O", 0.4771, 0.5975, 0.0408], ["Ga", 0.968, 0.3176, 0.2422], ["O", 0.5217, 0.723, 0.2694], ["O", 0.6005, 0.9436, 0.5173], ["Ga", 0.1461, 0.149, 0.8765], ["Ga", 0.682, 0.6686, 0.2575], ["Ga", 0.1618, 0.7593, 0.165], ["O", 0.2434, 0.454, 0.6838], ["O", 0.0655, 0.0025, 0.5869], ["O", 0.0238, 0.0095, 0.3497], ["O", 0.9713, 0.3962, 0.6467], ["O", 0.4566, 0.4876, 0.5386], ["O", 0.5935, 0.3641, 0.0843]]}, "structure_after_r2scan": {"lattice_angstrom": [[11.776, -0.097, -0.187], [-0.097, 11.262, 0.102], [-0.187, 0.102, 11.632]], "sites_fractional": [["O", 0.0627, 0.5202, 0.9209], ["O", 0.2514, 0.0894, 0.2147], ["O", 0.4919, 0.7432, 0.6416], ["O", 0.5484, 0.2509, 0.5632], ["Ga", 0.5959, 0.6318, 0.7235], ["Ga", 0.9891, 0.9195, 0.4629], ["Ga", 0.1611, 0.5618, 0.6057], ["Ga", 0.3926, 0.5394, 0.9174], ["O", 0.6962, 0.7785, 0.705], ["O", 0.9437, 0.8649, 0.6986], ["Ga", 0.2296, 0.4571, 0.2479], ["Ga", 0.7275, 0.4289, 0.1287], ["Ga", 0.4205, 0.6469, 0.1836], ["O", 0.6453, 0.5195, 0.2265], ["O", 0.7528, 0.4005, 0.5023], ["O", 0.1225, 0.2858, 0.7997], ["O", 0.0139, 0.063, 0.9313], ["Ga", 0.0012, 0.3945, 0.8204], ["Ga", 0.2874, 0.021, 0.0694], ["Ga", 0.0359, 0.3546, 0.5105], ["O", 0.3873, 0.4991, 0.2407], ["Ga", 0.7275, 0.0007, 0.4021], ["Ga", 0.5212, 0.226, 0.0536], ["Ga", 0.1747, 0.983, 0.3027], ["O", 0.3784, 0.286, 0.6986], ["Ga", 0.3487, 0.7742, 0.5822], ["Ga", 0.9361, 0.1773, 0.014], ["Ga", 0.1366, 0.6814, 0.4018], ["O", 0.4648, 0.5491, 0.7798], ["O", 0.0308, 0.7116, 0.092], ["O", 0.4479, 0.137, 0.3808], ["O", 0.2878, 0.6655, 0.8952], ["O", 0.2427, 0.1633, 0.9937], ["Ga", 0.1117, 0.9166, 0.7195], ["O", 0.8895, 0.6916, 0.8362], ["Ga", 0.2234, 0.2901, 0.684], ["O", 0.6936, 0.1565, 0.4267], ["O", 0.2679, 0.8623, 0.6845], ["Ga", 0.7708, 0.2932, 0.3913], ["Ga", 0.5755, 0.9792, 0.9263], ["O", 0.4111, 0.9456, 0.1314], ["O", 0.6844, 0.7102, 0.4181], ["O", 0.0956, 0.6518, 0.7152], ["Ga", 0.5838, 0.8824, 0.6602], ["Ga", 0.3508, 0.988, 0.7627], ["Ga", 0.1282, 0.6636, 0.8778], ["Ga", 0.8171, 0.4679, 0.6376], ["O", 0.5769, 0.3394, 0.365], ["Ga", 0.5419, 0.9964, 0.1899], ["O", 0.8473, 0.4444, 0.804], ["O", 0.6616, 0.5044, 0.6579], ["O", 0.8521, 0.6526, 0.2871], ["O", 0.1898, 0.4155, 0.0955], ["O", 0.8127, 0.0515, 0.2637], ["O", 0.9187, 0.9379, 0.1046], ["O", 0.4034, 0.861, 0.4541], ["O", 0.1614, 0.9156, 0.1011], ["O", 0.5182, 0.9663, 0.7735], ["Ga", 0.8109, 0.5636, 0.8973], ["O", 0.1406, 0.2357, 0.5573], ["Ga", 0.5175, 0.4062, 0.2312], ["Ga", 0.3271, 0.2068, 0.2945], ["Ga", 0.8435, 0.7162, 0.4428], ["O", 0.6193, 0.9259, 0.3064], ["O", 0.8363, 0.892, 0.4565], ["O", 0.5865, 0.1571, 0.1895], ["O", 0.9996, 0.3195, 0.9711], ["Be", 0.9381, 0.0366, 0.2248], ["O", 0.8629, 0.6222, 0.581], ["O", 0.1646, 0.603, 0.2675], ["O", 0.6528, 0.9853, 0.076], ["O", 0.9857, 0.1654, 0.1691], ["O", 0.1848, 0.8201, 0.316], ["O", 0.9982, 0.448, 0.169], ["Ga", 0.6047, 0.6955, 0.9989], ["O", 0.8229, 0.5338, 0.0544], ["O", 0.6647, 0.6185, 0.8799], ["O", 0.37, 0.3834, 0.9296], ["Ga", 0.7753, 0.8899, 0.0658], ["Ga", 0.3595, 0.7986, 0.9738], ["O", 0.7844, 0.1901, 0.0182], ["O", 0.7924, 0.311, 0.2274], ["Be", 0.4529, 0.2012, 0.6333], ["O", 0.9399, 0.2943, 0.3963], ["O", 0.229, 0.3216, 0.3324], ["O", 0.2466, 0.6691, 0.5213], ["O", 0.0935, 0.829, 0.8751], ["Ga", 0.9365, 0.602, 0.1642], ["Ga", 0.5916, 0.4116, 0.5267], ["Be", 0.1518, 0.0997, 0.5289], ["O", 0.1959, 0.0596, 0.7586], ["Ga", 0.5552, 0.8162, 0.4097], ["Be", 0.5613, 0.21, 0.4317], ["Ga", 0.387, 0.0225, 0.477], ["Ga", 0.7376, 0.1453, 0.1582], ["O", 0.7111, 0.7436, 0.1103], ["O", 0.3065, 0.7283, 0.1107], ["O", 0.0102, 0.7533, 0.4646], ["Ga", 0.2885, 0.3134, 0.038], ["Ga", 0.9516, 0.7006, 0.6841], ["O", 0.749, 0.9116, 0.9061], ["O", 0.5034, 0.123, 0.9418], ["Ga", 0.4047, 0.4497, 0.6694], ["O", 0.5153, 0.8193, 0.9523], ["O", 0.2353, 0.0557, 0.4384], ["O", 0.3934, 0.076, 0.6248], ["Ga", 0.8157, 0.834, 0.7941], ["O", 0.0895, 0.5071, 0.4756], ["Be", 0.064, 0.4281, 0.0395], ["Ga", 0.0361, 0.9059, 0.0042], ["O", 0.3168, 0.9441, 0.9183], ["O", 0.3991, 0.2749, 0.1567], ["O", 0.4823, 0.6021, 0.0415], ["Ga", 0.9603, 0.3063, 0.2391], ["O", 0.5233, 0.7227, 0.2722], ["O", 0.6095, 0.9394, 0.5179], ["Ga", 0.1384, 0.1438, 0.8759], ["Ga", 0.6825, 0.6726, 0.2618], ["Ga", 0.1666, 0.7533, 0.1706], ["O", 0.2457, 0.4566, 0.6833], ["O", 0.0744, 0.9953, 0.5737], ["O", 0.0223, 0.9965, 0.3261], ["O", 0.9688, 0.3953, 0.6477], ["O", 0.4588, 0.4914, 0.5329], ["O", 0.5883, 0.3702, 0.0814]]}, "run_times": ["r²SCAN and HSE06 on the channel's crystal in our DFT code (4 atoms): 11 s on 16 vCPUs (Intel Xeon).", "melt, quench and vibrations of the glass with PET-MAD, 6 runs (125 atoms): 1,600 to 3,230 s each on 4 vCPUs (AMD EPYC, Intel Xeon).", "r²SCAN relaxation of the glass in our DFT code, 6 runs (125 atoms): 247 to 411 s each on 16 vCPUs (AMD EPYC, Intel Xeon).", "levels of the glass in our DFT code, once with HSE06 and twice with dielectric-dependent PBE0, 6 runs (125 atoms): 577 to 704 s each on 16 vCPUs (AMD EPYC, Intel Xeon).", "melt and quench of the insulator on the channel with PET-MAD, 10 runs (307 atoms): 766 to 1,980 s each on 16 vCPUs (AMD EPYC, Intel Xeon).", "r²SCAN relaxation of the stack in our DFT code, 10 runs (397 atoms): 268 to 1,470 s each on 16 vCPUs (AMD EPYC, Intel Xeon)."]}